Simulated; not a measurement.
{"material": "monolayer arsenene on W(110)", "family": "contacts to monolayer semiconductors", "design": {"channel": "arsenene", "contact": "W", "face": null}, "system": "monolayer arsenene on W(110)", "channel": "arsenene", "contact": "W", "contact_structure": "bcc", "contact_face": "(110)", "method": "One unstrained sheet on a slab of the contact, relaxed in r²SCAN+rVV10 by our DFT code, with 0.1 eV of Gaussian smearing, from a structure that the learned potential PET-MAD had chosen and relaxed. The free sheet's HSE06 band edges, with spin–orbit shifts from r²SCAN in VASP, are placed by the electrostatic potential at the sheet's innermost atoms. The values are the cells' weighted mean.", "check_against_measurements": {"summary": "Against published spectra of 18 monolayers on clean conductors (such as those of Bruix et al.), hole barriers were 0.20 eV off (root mean square, and 0.64 at worst), and the change from one channel to another 0.13 eV off, while three monolayer transistors' electron barriers (Xing et al. and Liu et al.) were 0.16 to 0.63 eV under the calculated ones. The change from one contact to another is much less sure: in those spectra it was 0.23 eV off, no better than predicting no change (0.20), and in devices, mostly of thicker flakes that were calculated as one sheet, it was 0.34 eV off against 0.42, a gain that rests on one laboratory's series, with only 5 of 14 large calculated changes measured at half their size or more. One more measured contact gave no result, as its relaxation didn't settle. A later comparison, with one spectrum each of MoSSe, WSSe, PtTe₂, phosphorene, arsenene and PbI₂ (such as that of Sakano et al.), was worse: their hole barriers were 0.38 eV off (0.73 for phosphorene), and a change of channel 0.41 eV, against 0.73 for predicting none. Beyond those, only the dichalcogenides of Mo and W, PtSe₂, InSe and GaSe were compared. The other properties, the metallic compounds and most of the other contacts weren't.", "properties": {"electron barrier": {"bar": "missed, with an error of 0.23 eV in a change of contact in spectra, against 0.20 for predicting no change, though it met the bar in devices and, over all the spectra, for a change of channel", "least_change_taken_as_resolved": "0.45 eV"}, "hole barrier": {"bar": "missed, with an error of 0.23 eV in a change of contact in spectra, against 0.20 for predicting no change, though it met the bar in devices and, over all the spectra, for a change of channel", "least_change_taken_as_resolved": "0.45 eV"}}, "failed": {"a barrier's change between two contacts, against spectra": "an error in a change of 0.23 eV, against a bar of 0.40 and 0.20 for predicting no change, though it beat that against devices"}}, "limits": "This is an ideal, clean and static contact to an undoped sheet, unlike a metal that is evaporated straight onto one. The free sheet's edges are moved rigidly, which leaves out the contact's screening of the gap and the mixing of their states. Barriers read from transistors can be far lower. Only pure Fe, Co and Ni have spin, and no charge density wave is looked for, though a contact's free top layer can relax into one. The sheet can shift one thin slab's work function by up to about 0.3 eV.", "caution": "Some of these results are doubtful; see the notes after them.", "definitions": "The electron barrier is the sheet's conduction edge less the Fermi level, and the hole barrier the Fermi level less its valence edge. The spacing is between the two facing planes of atoms. The work of separation parts the two without letting either relax.", "free_sheet": {"structure": "buckled honeycomb", "lattice_A": [3.559, 3.559], "ionisation_energy_eV": 5.683, "electron_affinity_eV": 3.578}, "values": {"electron_barrier_eV": 1.096, "hole_barrier_eV": 1.009, "work_function_of_slab_underside_eV": 5.053, "vacuum_level_change_on_adding_sheet_eV": -0.467, "rigid_work_of_separation_J_per_m2": 2.694, "spacing_between_outer_planes_A": 2.324}, "cells": [{"contact_thickness": "4 planes", "contact_strains": [-0.0048, -0.0249], "area_A2": 54.86, "weight": 0.5, "values": {"electron_barrier_eV": 1.098, "hole_barrier_eV": 1.007, "work_function_of_slab_underside_eV": 5.053, "vacuum_level_change_on_adding_sheet_eV": -0.464, "rigid_work_of_separation_J_per_m2": 2.687, "spacing_between_outer_planes_A": 2.323}, "largest_force_eV_per_A": 0.032, "structure_from_learned_potential": {"cell_A": [[0.0, 6.165, 0.0], [-8.899, -3.083, 0.0], [0.0, 0.0, 24.795]], "symbols": ["As", "As", "As", "As", "As", "As", "As", "As", "As", "As", "W", "W", "W", "W", "W", "W", "W", "W", "W", "W", "W", "W", "W", "W", "W", "W", "W", "W", "W", "W", "W", "W", "W", "W", "W", "W", "W", "W", "W", "W", "W", "W"], "positions_A": [[-8.296, -0.281, 16.135], [-6.557, 0.027, 17.795], [-4.673, -0.45, 16.23], [-2.813, 0.469, 17.579], [-6.518, 3.034, 15.741], [-4.587, 3.48, 17.279], [-1.331, -0.622, 15.953], [1.018, 0.926, 17.607], [-2.733, 2.453, 16.074], [-1.176, 3.683, 17.571], [-6.668, -1.559, 13.681], [-4.47, -0.011, 13.72], [-6.669, 1.528, 13.69], [-0.02, -0.006, 13.723], [-2.231, 1.6, 13.7], [-4.434, 3.089, 13.664], [0.032, 3.066, 13.684], [-2.237, 4.66, 13.7], [-6.674, 3.082, 11.452], [-4.449, -1.541, 11.452], [-6.674, 0.0, 11.452], [0.0, 4.624, 11.452], [-2.225, 0.0, 11.452], [-4.449, 1.541, 11.452], [0.0, 1.541, 11.452], [-2.225, 3.082, 11.452], [-6.674, 1.541, 9.191], [-4.449, 3.082, 9.191], [-6.674, -1.541, 9.191], [0.0, 3.082, 9.191], [-2.225, 4.624, 9.191], [-4.449, 0.0, 9.191], [0.0, 0.0, 9.191], [-2.225, 1.541, 9.191], [-6.674, 0.0, 7.0], [-4.449, 1.541, 7.0], [-6.674, 3.082, 7.0], [0.0, 1.541, 7.0], [-2.225, 3.082, 7.0], [-4.449, -1.541, 7.0], [0.0, 4.624, 7.0], [-2.225, 0.0, 7.0]]}, "structure_after_dft": {"cell_A": [[0.0, 6.165, 0.0], [-8.899, -3.083, 0.0], [0.0, 0.0, 24.795]], "symbols": ["As", "As", "As", "As", "As", "As", "As", "As", "As", "As", "W", "W", "W", "W", "W", "W", "W", "W", "W", "W", "W", "W", "W", "W", "W", "W", "W", "W", "W", "W", "W", "W", "W", "W", "W", "W", "W", "W", "W", "W", "W", "W"], "positions_A": [[-8.24, -0.286, 16.15], [-6.521, 0.061, 17.807], [-4.628, -0.462, 16.256], [-2.791, 0.471, 17.587], [-6.541, 3.038, 15.681], [-4.555, 3.46, 17.224], [-1.321, -0.616, 15.915], [1.054, 0.977, 17.665], [-2.68, 2.435, 16.06], [-1.126, 3.705, 17.547], [-6.672, -1.543, 13.675], [-4.46, -0.02, 13.71], [-6.664, 1.529, 13.655], [-0.005, -0.008, 13.729], [-2.226, 1.593, 13.688], [-4.438, 3.09, 13.701], [0.018, 3.065, 13.676], [-2.228, 4.658, 13.682], [-6.674, 3.082, 11.458], [-4.449, -1.541, 11.458], [-6.674, 0.0, 11.458], [0.0, 4.624, 11.458], [-2.225, 0.0, 11.458], [-4.449, 1.541, 11.458], [0.0, 1.541, 11.458], [-2.225, 3.082, 11.458], [-6.674, 1.541, 9.197], [-4.449, 3.082, 9.197], [-6.674, -1.541, 9.197], [0.0, 3.082, 9.197], [-2.225, 4.624, 9.197], [-4.449, 0.0, 9.197], [0.0, 0.0, 9.197], [-2.225, 1.541, 9.197], [-6.674, 0.0, 7.008], [-4.449, 1.541, 7.008], [-6.674, 3.082, 7.008], [0.0, 1.541, 7.008], [-2.225, 3.082, 7.008], [-4.449, -1.541, 7.008], [0.0, 4.624, 7.008], [-2.225, 0.0, 7.008]]}}, {"contact_thickness": "5 planes", "contact_strains": [-0.0048, -0.0249], "area_A2": 54.86, "weight": 0.5, "values": {"electron_barrier_eV": 1.094, "hole_barrier_eV": 1.011, "work_function_of_slab_underside_eV": 5.054, "vacuum_level_change_on_adding_sheet_eV": -0.47, "rigid_work_of_separation_J_per_m2": 2.701, "spacing_between_outer_planes_A": 2.325}, "largest_force_eV_per_A": 0.029, "structure_from_learned_potential": {"cell_A": [[0.0, 6.165, 0.0], [-8.899, -3.083, 0.0], [0.0, 0.0, 27.068]], "symbols": ["As", "As", "As", "As", "As", "As", "As", "As", "As", "As", "W", "W", "W", "W", "W", "W", "W", "W", "W", "W", "W", "W", "W", "W", "W", "W", "W", "W", "W", "W", "W", "W", "W", "W", "W", "W", "W", "W", "W", "W", "W", "W", "W", "W", "W", "W", "W", "W", "W", "W"], "positions_A": [[-8.296, -0.278, 18.409], [-6.557, 0.029, 20.068], [-4.673, -0.448, 18.503], [-2.814, 0.47, 19.853], [-6.519, 3.035, 18.013], [-4.585, 3.481, 19.55], [-1.332, -0.621, 18.226], [1.019, 0.929, 19.88], [-2.731, 2.454, 18.348], [-1.176, 3.685, 19.846], [-6.668, -1.558, 15.953], [-4.47, -0.01, 15.991], [-6.669, 1.528, 15.962], [-0.021, -0.006, 15.996], [-2.23, 1.6, 15.972], [-4.434, 3.09, 15.935], [0.033, 3.066, 15.956], [-2.237, 4.66, 15.972], [-6.674, 3.082, 13.727], [-4.449, -1.541, 13.727], [-6.674, 0.0, 13.727], [0.0, 4.624, 13.727], [-2.225, 0.0, 13.727], [-4.449, 1.541, 13.727], [0.0, 1.541, 13.727], [-2.225, 3.082, 13.727], [-6.674, 1.541, 11.454], [-4.449, 3.082, 11.454], [-6.674, -1.541, 11.454], [0.0, 3.082, 11.454], [-2.225, 4.624, 11.454], [-4.449, 0.0, 11.454], [0.0, 0.0, 11.454], [-2.225, 1.541, 11.454], [-6.674, 0.0, 9.19], [-4.449, 1.541, 9.19], [-6.674, 3.082, 9.19], [0.0, 1.541, 9.19], [-2.225, 3.082, 9.19], [-4.449, -1.541, 9.19], [0.0, 4.624, 9.19], [-2.225, 0.0, 9.19], [-6.674, -1.541, 7.0], [-4.449, 0.0, 7.0], [-6.674, 1.541, 7.0], [0.0, 0.0, 7.0], [-2.225, 1.541, 7.0], [-4.449, 3.082, 7.0], [0.0, 3.082, 7.0], [-2.225, 4.624, 7.0]]}, "structure_after_dft": {"cell_A": [[0.0, 6.165, 0.0], [-8.899, -3.083, 0.0], [0.0, 0.0, 27.068]], "symbols": ["As", "As", "As", "As", "As", "As", "As", "As", "As", "As", "W", "W", "W", "W", "W", "W", "W", "W", "W", "W", "W", "W", "W", "W", "W", "W", "W", "W", "W", "W", "W", "W", "W", "W", "W", "W", "W", "W", "W", "W", "W", "W", "W", "W", "W", "W", "W", "W", "W", "W"], "positions_A": [[-8.215, -0.293, 18.42], [-6.508, 0.062, 20.082], [-4.614, -0.468, 18.53], [-2.777, 0.452, 19.87], [-6.532, 3.036, 17.949], [-4.546, 3.447, 19.487], [-1.31, -0.63, 18.189], [1.077, 0.975, 19.948], [-2.664, 2.409, 18.342], [-1.108, 3.688, 19.817], [-6.67, -1.538, 15.95], [-4.457, -0.017, 15.988], [-6.663, 1.53, 15.923], [-0.007, -0.006, 16.0], [-2.232, 1.592, 15.959], [-4.438, 3.094, 15.968], [0.018, 3.066, 15.947], [-2.23, 4.658, 15.955], [-6.674, 3.082, 13.72], [-4.449, -1.541, 13.72], [-6.674, 0.0, 13.72], [0.0, 4.624, 13.72], [-2.225, 0.0, 13.72], [-4.449, 1.541, 13.72], [0.0, 1.541, 13.72], [-2.225, 3.082, 13.72], [-6.674, 1.541, 11.467], [-4.449, 3.082, 11.467], [-6.674, -1.541, 11.467], [0.0, 3.082, 11.467], [-2.225, 4.624, 11.467], [-4.449, 0.0, 11.467], [0.0, 0.0, 11.467], [-2.225, 1.541, 11.467], [-6.674, 0.0, 9.203], [-4.449, 1.541, 9.203], [-6.674, 3.082, 9.203], [0.0, 1.541, 9.203], [-2.225, 3.082, 9.203], [-4.449, -1.541, 9.203], [0.0, 4.624, 9.203], [-2.225, 0.0, 9.203], [-6.674, -1.541, 7.006], [-4.449, 0.0, 7.006], [-6.674, 1.541, 7.006], [0.0, 0.0, 7.006], [-2.225, 1.541, 7.006], [-4.449, 3.082, 7.006], [0.0, 3.082, 7.006], [-2.225, 4.624, 7.006]]}}], "notes_on_the_results": {"notes": ["in the first cell, the atoms of the sheet's lowest plane lie from 1.99 to 2.57 Å over the contact's top plane, and the barriers are means over places that differ by up to 0.28 eV", "in the second cell, the atoms of the sheet's lowest plane lie from 1.99 to 2.57 Å over the contact's top plane, and the barriers are means over places that differ by up to 0.28 eV", "a bond in the sheet has changed by over 10%, so the barriers only say where the free sheet's edges would lie"]}, "run_times": ["starting structure from the learned potential PET-MAD, 2 runs (42 to 50 atoms): 31 to 36 s each on 16 vCPUs (AMD EPYC).", "r²SCAN+rVV10 relaxation in our DFT code, 2 runs (42 to 50 atoms): 140 to 164 s each on 16 vCPUs (AMD EPYC).", "r²SCAN+rVV10 single point in our DFT code, 2 runs (42 to 50 atoms): 133 to 199 s each on 16 vCPUs (AMD EPYC).", "r²SCAN+rVV10 single points on the whole and its two parts in our DFT code, 2 runs (42 to 50 atoms): 143 to 190 s each on 16 vCPUs (AMD EPYC)."]}